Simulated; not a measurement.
{"formula": "YIrPdGe2", "space_group": "I-4m2", "property": "optical response and colour of a metal", "method": {"name": "r²SCAN", "program": "dft", "known_error": "In our tests on 21 metals, its reflectance near 633 nm missed the measured one by 4 percentage points in the median, but by 19 to 28 in copper, TiN and AuAl₂, and in an earlier test by 38 in VN."}, "notes": ["The spectrum is that of independent particles, without local fields or spin–orbit coupling. The free electrons' damping isn't calculated, but taken as 0.1 eV. The transitions between bands are smeared by 0.1 eV, and their lifetimes, which would smooth peaks and dips, are left out.", "A reflectance is a flat surface's at normal incidence, and the colour is that of its mirror reflection in daylight. They and ε are means over polarisations. The film is free-standing and has that mean ε, and the sunlight is AM1.5G. The sphere is far smaller than the wavelength, and a value for a range is a mean over photon energy. The dip is the lowest clear local minimum from 390 to 750 nm, and its place is only rough.", "The lowest plasmon is taken as the first energy at which ε₁ rises through zero with an ε₂ under 2, or under 5 if that zero is sharp. The strongest peak of energy loss can lie far higher. Over 8 eV ε₁ often grazes zero, so the plasmon can be many eV wide, and another zero could have counted. Its energy hasn't been tested against measurement."], "structure": {"cell": {"a": 4.167, "c": 10.273}, "sites": [["Y", "2a", 0, 0, 0], ["Ir", "2c", 0, 0.5, 0.25], ["Pd", "2d", 0, 0.5, 0.75], ["Ge", "4e", 0, 0, 0.3805]], "relaxed_in": "r²SCAN", "starting_structure": "a calculated one from the Alexandria database"}, "values": {"unscreened_plasma_energy_of_free_electrons_eV": 3.6, "least_unscreened_plasma_energy_over_polarisations_eV": 3.3, "polarisation_of_plasmon_and_onset": "along c", "lowest_plasmon_eV": 15.34, "interband_onset_eV": null, "reflectance_percent": {"450 nm": 43, "550 nm": 51, "633 nm": 49, "650 nm": 50}, "permittivity_at_633_nm": {"ε1": 0.18, "ε2": 13}, "dip_in_reflectance": {"wavelength_nm": 390, "reflectance_percent": 35}, "interband_ε2": {"0.5 eV": 76, "0.75 eV": 45, "1 eV": 27, "1.25 eV": 28, "1.5 eV": 20, "2 eV": 14, "3 eV": 8.6, "5 eV": 8.5}, "colour_CIELAB": {"L*": 76, "a*": -3, "b*": 8, "C*": 9}, "sunlight_absorbed_by_an_opaque_piece_percent": 44, "daylight_through_a_10_nm_film_percent": 31, "width_of_hyperbolic_range_eV": 0.0, "absorption_of_a_small_sphere_in_water_um2_per_um3": {"400 to 700 nm": 20, "700 to 1350 nm": 5.9}, "mean_interband_ε2_from_800_to_2500_nm": 36}, "ground_state": {"method": "r²SCAN", "program": "dft", "energy_above_hull_meV_per_atom": 68, "magnetic_order": "none"}, "notes_on_the_results": {"notes": ["The free electrons' plasma energy is 3.60 eV (3.3 across c and 4.1 along c). The plasmon is given for light polarised along c, where the crystal conducts best. That polarisation's ε₁ first rises through zero at 2.55 eV, but with an ε₂ of 7.4 that is too damped to count as a plasmon. The lowest zero that is sharp, or has little loss, is the plasmon at 15.34 eV.", "Up to 8 eV, the mean ε₂ of the transitions between bands has a local peak of 11 at 3.6 eV. For light polarised along c, the ε₂ of the transitions between bands is already over 1 at 0.3 eV, the lowest energy that is looked at, so no onset is given. A clear window, in which it stays under 1 just above the plasmon, is looked for only where the plasmon lies under 5 eV.", "At 633 nm, by axis, ε is 3.6 + 14i across c and −6.7 + 12i along c. Depending on the polarisation, it reflects 44% across c and 59% along c, a contrast of 15 points.", "The absorption of a small sphere of it in water has no strong, clear peak between 0.5 and 5 eV, but rises to 47 μm² per μm³ by 5 eV. The sphere's plasmon needs ε₁ near −3.5 and a small ε₂.", "From 6.36 eV to 7.14 eV, ε₁ is negative for one polarisation and positive for another, and that is the widest of several such stretches. But to count as hyperbolic it has to be larger in size than ε₂ in both, and no such range is 0.05 eV wide. Within that stretch it comes nearest at 6.58 eV, where ε is 1.0 + 7.1i across c and −1.3 + 8.5i along c."]}, "run_times": {"this_property": ["r²SCAN single point with independent-particle optics (5 atoms, 864 k-points, 80 bands, k·p interpolation between the k-points): 66 s on 4 vCPUs (AMD EPYC)."]}}